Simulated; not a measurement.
{"material": "amorphous SiO₂/largely crystalline HfO₂ with an oxide layer of 75% Gd and 25% Ca", "family": "dipole layers between amorphous silica and largely crystalline hafnia", "design": {"dopant": "Gd", "codopant": "Ca", "share": 25}, "added_cations_1e14_per_cm2": {"Ca": 1.81, "Gd": 5.44}, "method": "Learned potentials made this structure. NEP89 quenched the two films, and PET-MAD relaxed them, and then, with every mass set to 25 u, melted the middle of the stack at 5000 K, held it at 3200 K for 4.5 ps, cooled it to 1400 K in 9 ps and then to 100 K, and relaxed it. r²SCAN in VASP at 420 eV (PAW, Γ point, dipole correction) then relaxed it for up to 12 steps, towards 0.12 eV/Å. Atoms tagged 0 stayed where the potentials put them, and those tagged 2 moved as one body. A threshold shift is the vacuum step of a blank, which is the same stack with a layer of HfO₂, less this stack's. The learned potential is poor for open 4f shells, so it melted Y in place of Gd, and only the DFT relaxation tells the two apart. There Gd is trivalent, with its 4f electrons held in the core, so their levels are left out of the gap. Our DFT code has no PAW file of Eu, Gd or Yb with 4f in the core, so VASP calculated these cells. The undoped ones are our DFT code's.", "check_against_measurements": "This method missed its check: for six elements, differences between mean shifts were 0.32 V off, where 0.25 was allowed and predicting no change gives 0.44. That supports a large change's direction, and not its size. The other quantities are unchecked. No measured shift was compared for Ca. Measured with Gd alone, in other stacks: about −0.35 V from a cap of unknown dose, though +0.11 V without the gate's silicon overlayer (Caraveo-Frescas et al., Applied Physics Letters, 2012).", "limits": "There is no silicon channel, gate metal or fixed charge, and the layer was put at the interface by hand. The potentials have no explicit long-range electrostatics. PET-MAD's energies favour large dipoles more than r²SCAN's do, so it probably exaggerates differences between layers. The slab's free faces can set its gap. The melt's height is fixed by an assumed volume for each oxide, which the added thickness mostly repeats.", "note": "This is one small glass. Its step scatters from glass to glass by 0.6 to 1.2 V, depending on the layer, so only the mean of many is a prediction. A state's shares are of its weight inside VASP's PAW spheres, and another division would give other shares.", "zero_of_the_shifts": "The blank only adds HfO₂ to HfO₂, which should shift nothing, yet its vacuum step lies 0.26 ± 0.05 V from that of the stack with no layer, for an unknown cause. So the zero of these shifts is unsure by about that much, and those from the blank were mostly more negative than the measured ones.", "threshold_shift_of_all_cells_V": {"mean": -0.67, "standard_error": 0.079, "cells": 127, "mean_from_the_stack_with_no_layer": -0.409}, "r2SCAN": {"vacuum_step_hafnia_less_silica_eV": -0.702, "slab_gap_eV": 4.058, "highest_filled_state_shares": {"Si": 0.0, "O": 0.92, "Hf": 0.06, "Gd": 0.02, "Ca": 0.0}, "lowest_empty_state_shares": {"Si": 0.08, "O": 0.29, "Hf": 0.15, "Gd": 0.45, "Ca": 0.03}, "threshold_shift_V": -0.924, "largest_force_left_eV_per_angstrom": 0.08, "dopants": {"Ca": {"effective_coordination_number": 5.2, "oxygen_bond_angstrom": 2.393, "share_of_its_oxygens_on_Si": 0.45, "share_of_its_oxygens_on_Hf": 0.45}, "Gd": {"effective_coordination_number": 4.33, "oxygen_bond_angstrom": 2.24, "share_of_its_oxygens_on_Si": 0.35, "share_of_its_oxygens_on_Hf": 0.61}}, "Si_O_Si_bridges": 43, "oxygens_on_one_Si": 10, "O_O_bonds": 0}, "structure_from_the_learned_potentials": {"cell_angstrom": [10.5, 10.5, 29.0], "elements": "Si Si O O Si O O Si O Si Si Si O O O O Si Si O O O O Si O O O O O Si O Si O O O O O Si O Si O Si O O O O O O O O O Si O Si Si Si Si O Si O O O O O Si Si O O O O O O Si O O O O O O Hf O O O O O Hf O O Hf O Hf O O Hf O O O Hf Hf O Hf Hf O O Hf O O O O Hf Hf O Hf Hf Hf O O O O Hf O O O O O O O Hf O Hf Hf O O Hf O O O O Hf Hf Hf O Hf O O O O O O Gd O O Gd Gd O Ca O Gd Gd O O Gd Ca O", "tags": "1001111011100101110100101010010110101001110001111110100011100001001110101122122121122222211111211212222112122221212111122211111121222121212111221111111111111111111", "positions_angstrom": [[4.096, 4.324, 13.305], [10.06, 7.42, 6.187], [2.42, 7.739, 7.326], [3.567, 8.129, 9.676], [9.351, 9.556, 10.136], [0.802, 3.536, 9.359], [5.228, 7.551, 11.561], [6.4, 3.985, 6.734], [4.745, 1.93, 10.112], [1.954, 10.216, 11.972], [5.054, 3.376, 10.725], [7.18, 6.887, 5.881], [9.618, 8.591, 7.239], [5.346, 9.846, 10.21], [2.889, 2.609, 8.25], [0.296, 9.352, 9.393], [8.486, 1.784, 11.236], [7.808, 4.25, 9.544], [6.654, 5.325, 5.791], [5.142, 5.584, 13.322], [2.307, 5.9, 5.53], [6.117, 7.909, 5.15], [4.392, 8.75, 10.925], [0.992, 3.598, 6.724], [3.899, 4.328, 9.981], [8.722, 7.001, 5.321], [7.477, 6.473, 12.349], [6.251, 1.048, 8.298], [8.091, 9.01, 7.604], [6.389, 4.15, 10.336], [3.432, 8.661, 8.176], [1.9, 0.432, 10.52], [3.48, 9.548, 12.042], [0.709, 1.144, 8.171], [2.626, 4.453, 12.687], [4.889, 4.062, 7.303], [8.689, 6.677, 11.3], [2.571, 5.163, 8.004], [4.986, 8.916, 5.775], [8.713, 2.261, 12.734], [1.421, 10.489, 9.039], [7.005, 1.196, 10.923], [0.806, 8.001, 5.283], [0.138, 6.085, 6.948], [6.625, 2.439, 6.153], [5.696, 8.419, 16.722], [8.662, 2.983, 10.092], [8.882, 8.254, 10.981], [9.448, 0.475, 10.91], [8.485, 5.67, 10.019], [1.777, 6.559, 15.298], [2.778, 10.134, 8.169], [0.972, 7.374, 12.336], [1.266, 2.675, 8.059], [3.678, 4.028, 8.37], [6.469, 0.862, 6.673], [3.408, 6.696, 15.324], [5.976, 6.937, 12.869], [9.151, 3.288, 15.45], [7.447, 4.266, 7.933], [7.717, 10.283, 6.617], [4.834, 8.659, 7.382], [3.55, 8.438, 5.089], [5.888, 0.802, 9.846], [1.484, 5.181, 6.778], [7.299, 7.582, 7.367], [1.899, 0.872, 13.082], [8.108, 9.618, 9.082], [0.85, 9.02, 12.251], [5.354, 0.035, 5.748], [2.659, 6.366, 18.067], [2.321, 7.546, 5.711], [0.182, 2.591, 18.073], [6.037, 0.887, 13.922], [3.684, 4.385, 23.86], [6.129, 7.88, 23.908], [7.968, 0.843, 20.212], [6.449, 6.128, 22.096], [7.566, 0.88, 22.376], [4.951, 7.611, 19.554], [3.728, 6.124, 21.899], [10.202, 6.343, 11.88], [0.683, 0.594, 15.871], [8.983, 9.627, 21.899], [7.567, 4.379, 22.382], [8.937, 7.88, 23.856], [3.683, 0.88, 23.851], [2.318, 7.877, 22.377], [6.124, 0.875, 23.901], [3.726, 2.758, 19.622], [0.191, 9.455, 18.123], [5.637, 2.352, 19.157], [9.374, 9.654, 19.804], [10.133, 4.506, 19.609], [8.931, 0.882, 23.852], [5.584, 10.006, 19.066], [1.112, 7.671, 18.463], [10.231, 6.127, 23.485], [7.389, 6.168, 18.315], [2.318, 4.379, 22.382], [4.982, 9.625, 23.479], [6.448, 2.63, 22.093], [1.203, 9.628, 22.098], [6.891, 0.926, 18.434], [8.061, 9.584, 18.165], [6.128, 4.375, 23.911], [1.393, 7.879, 16.251], [8.976, 2.633, 21.899], [4.98, 6.126, 23.487], [2.314, 0.88, 22.38], [3.727, 2.636, 21.901], [9.022, 6.137, 19.736], [7.569, 7.877, 22.381], [6.626, 4.186, 18.468], [1.199, 6.127, 22.09], [2.927, 0.843, 20.056], [4.862, 3.216, 12.308], [7.767, 7.966, 20.259], [9.482, 2.591, 19.748], [8.935, 4.385, 23.857], [3.731, 9.625, 21.895], [1.198, 2.628, 22.09], [4.72, 4.688, 18.891], [2.901, 9.301, 17.994], [2.597, 4.35, 20.302], [10.088, 6.485, 17.873], [3.735, 8.452, 16.332], [6.057, 8.073, 13.982], [10.23, 9.627, 23.486], [3.593, 6.081, 19.777], [0.879, 7.875, 23.907], [0.874, 0.88, 23.909], [4.98, 2.628, 23.486], [7.667, 4.449, 20.282], [0.878, 4.376, 23.907], [10.306, 7.795, 20.057], [3.687, 7.878, 23.85], [3.832, 9.483, 19.794], [10.229, 2.628, 23.484], [6.456, 9.779, 15.039], [8.076, 2.697, 18.245], [6.631, 8.084, 18.552], [6.454, 9.626, 22.088], [8.977, 6.13, 21.899], [4.082, 3.384, 14.642], [2.112, 6.872, 11.376], [6.191, 3.994, 16.544], [8.369, 9.688, 14.858], [10.102, 9.343, 15.994], [3.007, 2.569, 17.832], [4.028, 9.978, 15.21], [3.944, 1.231, 13.912], [10.213, 4.345, 17.014], [2.461, 7.891, 20.233], [3.726, 4.472, 16.635], [6.688, 0.89, 16.452], [1.434, 0.927, 17.959], [7.148, 2.645, 15.121], [1.388, 5.089, 15.797], [0.024, 0.821, 19.917], [1.678, 4.866, 10.8], [10.46, 1.942, 14.153], [1.074, 7.032, 13.915]]}, "structure_after_r2SCAN": {"cell_angstrom": [10.5, 10.5, 29.0], "elements": "Si Si O O Si O O Si O Si Si Si O O O O Si Si O O O O Si O O O O O Si O Si O O O O O Si O Si O Si O O O O O O O O O Si O Si Si Si Si O Si O O O O O Si Si O O O O O O Si O O O O O O Hf O O O O O Hf O O Hf O Hf O O Hf O O O Hf Hf O Hf Hf O O Hf O O O O Hf Hf O Hf Hf Hf O O O O Hf O O O O O O O Hf O Hf Hf O O Hf O O O O Hf Hf Hf O Hf O O O O O O Gd O O Gd Gd O Ca O Gd Gd O O Gd Ca O", "tags": "1001111011100101110100101010010110101001110001111110100011100001001110101122122121122222211111211212222112122221212111122211111121222121212111221111111111111111111", "positions_angstrom": [[4.25, 4.31, 13.344], [10.06, 7.42, 6.187], [2.42, 7.739, 7.326], [3.601, 8.097, 9.662], [9.384, 9.521, 10.128], [0.808, 3.531, 9.361], [5.316, 7.524, 11.566], [6.4, 3.985, 6.734], [4.75, 1.876, 10.135], [2.037, 10.182, 11.97], [5.082, 3.332, 10.72], [7.18, 6.887, 5.881], [9.618, 8.591, 7.239], [5.397, 9.788, 10.171], [2.889, 2.609, 8.25], [0.325, 9.339, 9.378], [8.509, 1.744, 11.217], [7.845, 4.202, 9.538], [6.654, 5.325, 5.791], [5.29, 5.568, 13.329], [2.307, 5.9, 5.53], [6.117, 7.909, 5.15], [4.454, 8.692, 10.907], [0.992, 3.598, 6.724], [3.926, 4.288, 9.982], [8.722, 7.001, 5.321], [7.576, 6.436, 12.366], [6.251, 1.048, 8.298], [8.091, 9.01, 7.604], [6.423, 4.091, 10.318], [3.432, 8.661, 8.176], [1.926, 0.416, 10.527], [3.548, 9.503, 12.014], [0.709, 1.144, 8.171], [2.763, 4.453, 12.774], [4.889, 4.062, 7.303], [8.777, 6.626, 11.31], [2.571, 5.163, 8.004], [4.986, 8.916, 5.775], [8.742, 2.256, 12.703], [1.43, 10.496, 9.043], [7.028, 1.153, 10.913], [0.806, 8.001, 5.283], [0.138, 6.085, 6.948], [6.625, 2.439, 6.153], [6.026, 8.4, 16.727], [8.681, 2.904, 10.035], [8.952, 8.188, 10.933], [9.472, 0.424, 10.932], [8.561, 5.59, 10.053], [2.02, 6.602, 15.302], [2.778, 10.134, 8.169], [1.058, 7.362, 12.387], [1.266, 2.675, 8.059], [3.678, 4.028, 8.37], [6.469, 0.862, 6.673], [3.647, 6.738, 15.237], [6.088, 6.935, 12.878], [9.378, 3.185, 15.382], [7.447, 4.266, 7.933], [7.717, 10.283, 6.617], [4.834, 8.659, 7.382], [3.55, 8.438, 5.089], [5.905, 0.762, 9.846], [1.484, 5.181, 6.778], [7.299, 7.582, 7.367], [1.998, 0.819, 13.099], [8.13, 9.612, 9.084], [0.92, 9.0, 12.246], [5.354, 0.035, 5.748], [3.161, 6.481, 18.019], [2.321, 7.546, 5.711], [0.532, 2.637, 18.046], [6.175, 0.851, 13.911], [4.109, 4.409, 23.834], [6.554, 7.904, 23.882], [8.358, 0.853, 20.168], [6.874, 6.152, 22.07], [7.991, 0.904, 22.349], [5.376, 7.642, 19.586], [4.153, 6.149, 21.873], [10.275, 6.334, 11.946], [0.855, 0.469, 15.93], [9.408, 9.651, 21.873], [7.992, 4.403, 22.356], [9.362, 7.904, 23.83], [4.108, 0.905, 23.825], [2.743, 7.901, 22.351], [6.55, 0.899, 23.874], [4.126, 2.785, 19.617], [0.611, 9.448, 18.229], [6.029, 2.367, 19.129], [9.769, 9.668, 19.809], [10.503, 4.535, 19.608], [9.356, 0.906, 23.826], [6.0, 10.021, 19.047], [1.511, 7.68, 18.501], [10.656, 6.152, 23.458], [7.766, 6.199, 18.31], [2.743, 4.403, 22.356], [5.408, 9.65, 23.453], [6.873, 2.654, 22.067], [1.628, 9.652, 22.071], [7.267, 0.956, 18.4], [8.487, 9.588, 18.088], [6.553, 4.399, 23.885], [1.704, 7.908, 16.295], [9.402, 2.657, 21.873], [5.405, 6.15, 23.461], [2.74, 0.904, 22.354], [4.152, 2.66, 21.875], [9.414, 6.169, 19.722], [7.994, 7.901, 22.355], [7.0, 4.208, 18.459], [1.624, 6.151, 22.064], [3.354, 0.866, 20.055], [4.944, 3.196, 12.308], [8.177, 8.02, 20.221], [9.849, 2.624, 19.726], [9.36, 4.409, 23.831], [4.156, 9.649, 21.869], [1.623, 2.652, 22.064], [5.117, 4.704, 18.914], [3.281, 9.3, 18.024], [3.01, 4.395, 20.281], [10.448, 6.544, 17.882], [4.042, 8.386, 16.381], [6.224, 8.092, 13.967], [10.655, 9.651, 23.46], [4.021, 6.118, 19.776], [1.304, 7.9, 23.881], [1.299, 0.904, 23.883], [5.405, 2.652, 23.46], [8.05, 4.469, 20.259], [1.303, 4.4, 23.881], [10.713, 7.792, 20.089], [4.112, 7.903, 23.824], [4.245, 9.506, 19.782], [10.654, 2.652, 23.458], [6.678, 9.793, 15.035], [8.443, 2.728, 18.217], [7.01, 8.111, 18.542], [6.879, 9.65, 22.062], [9.402, 6.154, 21.873], [4.321, 3.387, 14.687], [2.182, 6.836, 11.413], [6.51, 4.063, 16.549], [8.604, 9.779, 14.827], [10.214, 9.238, 16.18], [3.402, 2.587, 17.84], [4.269, 9.949, 15.291], [4.062, 1.206, 13.995], [10.423, 4.332, 16.938], [2.878, 7.901, 20.229], [4.034, 4.52, 16.668], [6.95, 0.899, 16.436], [1.787, 0.934, 17.951], [7.321, 2.687, 15.03], [1.656, 5.133, 15.826], [0.394, 0.867, 19.906], [1.697, 4.802, 10.915], [10.431, 1.571, 14.158], [1.192, 7.058, 13.972]]}, "run_times": ["melt and quench of 2 cells with the learned potential PET-MAD, 64 runs (163 atoms): 2,271 to 5,568 s each on 4 vCPUs (AMD EPYC, Intel Xeon).", "r²SCAN relaxation in VASP, 127 runs (163 atoms): 936 to 10,244 s each on 16 vCPUs (AMD EPYC, Intel Xeon).", "HSE06 single point in VASP, 4 runs (163 atoms): 1,462 to 2,427 s each on 16 vCPUs (AMD EPYC, Intel Xeon)."]}